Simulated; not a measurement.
{"formula": "Ag2In2SiS6", "space_group": "Cc", "property": "Seebeck coefficient against doping and temperature", "of": {"carriers": "holes"}, "method": {"name": "Boltzmann equation at a constant relaxation time, on r²SCAN's bands with spin–orbit coupling", "program": "The DFT code and BoltzTraP2 26.3.1", "known_error": "In our only tests with gaps over 1 eV in r²SCAN, on three oxides and TiCoSb, whose gaps reach 2.2 eV, it fell short of all 14 measured coefficients, typically by a third."}, "notes": ["BoltzTraP2 interpolated the bands from 123 k-points that symmetry leaves distinct, and misses further points near the edges by about 3 meV.", "Each mass is that of one parabolic band with as many holes and the same conductivity or Seebeck coefficient.", "The values without an axis are for grains of all orientations side by side. In so low a symmetry the axes are the conductivity's principal ones, which are found anew at each doping and temperature.", "While one sign of carrier conducts, the coefficient depends on how the relaxation time changes with energy, and not on its length. The second set of values has scattering in proportion to the density of states, which in doped crystals missed measurements by more, nearly always falling short, and sometimes had the wrong sign.", "Doping only moves the Fermi level in the static crystal's bands, which is crude at 10²¹ per cm³. Phonon drag and polarons are left out, and whether the crystal can be so doped or so heated isn't calculated.", "The remaining notes are on the crystal's structure and ground state.", "r²SCAN puts Cu's and Ag's filled d levels too high, so such a compound's gap is typically 0.6 to 1.1 eV too narrow, and can close."], "caution": "Some of these results are doubtful; see the notes after them.", "values": {"net_doping_per_cm3": [1e+18, 1e+19, 1e+20, 1e+21], "seebeck_coefficient_microvolt_per_K": {"300 K": [536, 341, 167, 78], "600 K": [671, 474, 284, 132], "900 K": [742, 545, 350, 172]}, "seebeck_coefficient_with_scattering_by_density_of_states_microvolt_per_K": {"300 K": [458, 263, 88, -9], "600 K": [570, 372, 181, 34], "900 K": [609, 445, 250, 81]}, "seebeck_coefficient_by_axis_microvolt_per_K": {"best conducting": {"300 K": [538, 343, 170, 76], "600 K": [675, 477, 287, 135], "900 K": [749, 552, 357, 181]}, "second": {"300 K": [529, 333, 154, 75], "600 K": [643, 445, 254, 144], "900 K": [720, 524, 333, 180]}, "third": {"300 K": [548, 353, 187, 86], "600 K": [710, 513, 322, 112], "900 K": [754, 558, 357, 144]}}, "conductivity_over_relaxation_time_1e18_per_ohm_m_s": {"300 K": [0.019, 0.19, 1.7, 9.6], "600 K": [0.012, 0.12, 1.1, 8.1], "900 K": [0.0083, 0.083, 0.81, 6.6]}, "conductivity_over_relaxation_time_by_axis_1e18_per_ohm_m_s": {"best conducting": {"300 K": [0.025, 0.24, 2.2, 13], "600 K": [0.016, 0.16, 1.5, 11], "900 K": [0.011, 0.11, 1.1, 9.3]}, "second": {"300 K": [0.022, 0.22, 1.9, 8.4], "600 K": [0.012, 0.12, 1.1, 7.3], "900 K": [0.0075, 0.074, 0.72, 6.0]}, "third": {"300 K": [0.0094, 0.093, 0.85, 7.0], "600 K": [0.0075, 0.075, 0.73, 5.8], "900 K": [0.0061, 0.06, 0.59, 4.6]}}, "undoped_seebeck_coefficient_microvolt_per_K": {"900 K": -704}, "undoped_seebeck_coefficient_with_scattering_by_density_of_states_microvolt_per_K": {"900 K": -802}, "undoped_seebeck_coefficient_by_axis_microvolt_per_K": {"best conducting": {"900 K": -750}, "second": {"900 K": -728}, "third": {"900 K": -629}}, "undoped_conductivity_over_relaxation_time_1e18_per_ohm_m_s": {"900 K": 0.0009}, "undoped_conductivity_over_relaxation_time_by_axis_1e18_per_ohm_m_s": {"best conducting": {"900 K": 0.00096}, "second": {"900 K": 0.00088}, "third": {"900 K": 0.00086}}, "undoped_carriers_of_each_sign_per_cm3": {"900 K": 8800000000000000.0}, "fermi_level_below_the_valence_band_top_eV": {"300 K": [-0.1, -0.04, 0.04, 0.15], "600 K": [-0.27, -0.15, -0.03, 0.12], "900 K": [-0.48, -0.3, -0.12, 0.08]}, "conductivity_mass_in_electron_masses": {"300 K": [1.5, 1.5, 1.7, 2.9], "600 K": [2.4, 2.4, 2.5, 3.5], "900 K": [3.4, 3.4, 3.5, 4.3]}, "seebeck_mass_in_electron_masses": {"300 K": [1.4, 1.4, 1.5, 2.7], "600 K": [2.0, 2.0, 2.1, 2.5], "900 K": [2.3, 2.3, 2.3, 2.5]}, "highest_power_factor_over_relaxation_time_1e10_W_per_m_K2_s": {"300 K": 5.9, "600 K": 14, "900 K": 20}, "doping_at_that_power_factor_per_cm3": {"300 K": 1e+21, "600 K": 8e+20, "900 K": 1e+21}, "seebeck_coefficient_at_that_power_factor_microvolt_per_K": {"300 K": 78, "600 K": 145, "900 K": 172}, "with_a_coefficient_of_at_least_100_microvolt_per_K": {"highest_power_factor_over_relaxation_time_1e10_W_per_m_K2_s": {"300 K": 5.3}, "doping_at_that_power_factor_per_cm3": {"300 K": 4e+20}, "seebeck_coefficient_at_that_power_factor_microvolt_per_K": {"300 K": 101}}, "gap_of_these_bands_eV": 1.44}, "structure": {"cell": {"a": 12.247, "b": 7.209, "c": 12.225, "beta": 109.39}, "sites": [["Ag", "4a", 0, 0.0871, 0], ["Ag", "4a", 0.1998, 0.2908, 0.6515], ["In", "4a", 0.019, 0.4055, 0.3023], ["In", "4a", 0.3388, 0.0616, 0.0001], ["Si", "4a", 0.2722, 0.2327, 0.2445], ["S", "4a", 0.0087, 0.2633, 0.4838], ["S", "4a", 0.2021, 0.2564, 0.0613], ["S", "4a", 0.2011, 0.003, 0.7994], ["S", "4a", 0.2231, 0.474, 0.3183], ["S", "4a", 0.393, 0.2293, 0.6156], ["S", "4a", 0.4551, 0.2401, 0.2957]], "relaxed_in": "r²SCAN", "starting_structure": "a calculated one from the Materials Project"}, "ground_state": {"method": "r²SCAN", "program": "dft", "energy_above_hull_meV_per_atom": 0, "magnetic_order": "none"}, "notes_on_the_results": {"notes": ["The bands have a gap of 1.44 eV, against a gap of 1.45 eV without spin–orbit coupling.", "Within 0.3 eV of their top, the valence bands have maxima at Γ (one valley), at Γ (one valley, 0.16 eV lower), at Γ (one valley, 0.22 eV lower), at the zone-boundary point k = (0, 0, 0.5) (one valley, 0.29 eV lower) and further off at other points. Here k is in the reciprocal axes of the conventional cell. Valleys with a barrier of under 15 meV between them count as one.", "At 900 K and light doping, the undoped crystal's own electrons and holes shrink the second set's values, which then hang on the gap.", "The undoped values hang on the gap, and the coefficient above all on the assumption that electrons and holes have the same relaxation time. At 900 K they hold only for a perfect crystal, since a real one's defects can outnumber so few carriers. At 900 K the coefficient can be tens of μV/K off, since the sums count no state over 18 kT from the Fermi level. At 300 and 600 K the gap is too wide for the sums to give them.", "The highest power factor is sought among the dopings of 10¹⁷ to 10²¹ per cm³ that give the coefficient the carriers' own sign, and leave the Fermi level within 0.5 eV of the gap. At 300 and 900 K it is still rising at one of those limits. At 300 K its coefficient is under 100 μV/K in size, so the carriers' own conduction of heat would leave a poor thermoelectric."]}, "run_times": {"this_property": ["r²SCAN+SOC single point with band energies, 3 runs (22 atoms, 24 k-points): from 53 s (bands at 24 k-points) to 1.7 min (bands at 80 k-points) on 16 vCPUs (AMD EPYC), summing to 3.9 min.", "BoltzTraP2, band interpolation and Boltzmann transport (22 atoms, 28 bands, 123 irreducible k-points): 5 s on 4 vCPUs (AMD EPYC).", "BoltzTraP2, band interpolation and search for valleys (22 atoms, 28 bands, 123 irreducible k-points): 3 s on 4 vCPUs (AMD EPYC).", "Together these used 62 vCPU-minutes."]}}